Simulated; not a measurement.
{"step": "AlHCl* → AlCl* + H*", "face": "Ru(0001)", "about": "Part of a network of reactions for the thermal atomic layer deposition of Ru on itself. The slab was cut from the crystal at rev-vdW-DF2's lattice (a = 2.711, c = 4.276 Å), and is 6.4 Å thick, with its lowest 50% of atoms held. In rev-vdW-DF2's tests of this slab with Cl, CO and an adatom, a finer k-mesh than the energies' moved an energy of adsorption by up to 0.01 eV (0.5%), a wider cell (where the site was the same) by 0.01 eV (0.6%), and more held layers by 0.07 eV (3.3%), where the percentages are of those energies' mean size.", "method": "Plane-wave PAW DFT in our DFT code. rev-vdW-DF2 made the structures and vibrations, from starts that learned potentials proposed, and r²SCAN+rVV10, optB88-vdW and RPBE are single points on those structures. optB88-vdW is close kin to rev-vdW-DF2, so their agreement shows little, and RPBE has no dispersion, so it binds large fragments too weakly. A star marks what is adsorbed. Each fragment is alone in its cell on a clean face, where a film that grows is crowded and rough. Energies are electronic, with no zero-point energy unless they say so. The slab is Ru64, with its lowest 32 atoms held, in a cell of 1.02 nm² by 22.5 Å, with a dipole correction. Its k-mesh is 2×2 shifted for structures and 3×3 shifted for energies, which are extrapolated from a Gaussian smearing of 0.2 eV. Each energy had a search for lower electronic states. rev-vdW-DF2's also tested for a magnet, and the other methods have spin only where it found one. Wavenumbers are with the slab held still, so by the reduced mass the stretch of a bond to one of its atoms is too low, by up to about half where that atom is much the lighter. Reactants and products are each at their lowest found, and apart, from runs that aren't among those timed here. Atoms count as bonded within 1.22 times the sum of their covalent radii plus 0.1 Å, and hollows of different stacking aren't told apart.", "search": "The learned potential PET-MAD began 18 scans and 40 guesses with the bonds half made, and refined the lowest, which it also tried at 24 other places. Another learned potential climbed from 32 copies of the lowest tops. DFT tried 2 of the lowest paths, and a lower one may exist. Moves between sites and conformers are taken to be faster than the step. One calculator jumped between all these structures, which is the likely cause of any warning on its trajectory's energy.", "known_errors": ["Against 15 barriers of small molecules on Ru, Rh, Ir and NiAl, derived from measurements (three are those of functionals that match molecular beams, one of them RPBE), the mean absolute error was 0.41 eV (46% of the mean size) in rev-vdW-DF2, 0.50 (55%) in r²SCAN+rVV10, 0.35 (39%) in optB88-vdW and 0.16 (18%) in RPBE. On average rev-vdW-DF2 put the 7 from the gas 0.56 eV (77%) too low, the 5 splittings on the surface 0.29 eV (31%) too low and the 3 recombinations 0.28 eV (22%) too high. In rev-vdW-DF2, 29 differences between them of over 0.2 eV (0.87 on average) were 58% off, and 86% had the right sign. So rev-vdW-DF2 missed our pass mark (0.2 eV and 25%, with differences under 50% off and 85% right in sign). RPBE met it. Trends between faces are barely tested. No measured case had a halogen, a precursor or a large ligand, or was on Mo or a silicide.", "In all 26 whole reactions that were checked against tabulated enthalpies (of metal halides, carbonyls and RuO₄), all four methods put the way from the gaseous precursor to the film too far uphill, by a mean 1.6 to 1.9 eV a molecule (47% to 57% of the mean size). Their spread doesn't show this error, and how it's shared among the steps is unknown.", "A random 162 steps were searched again on PET-MAD alone, about three times as hard and from another seed. In rev-vdW-DF2 its top was over 0.1 eV lower (about 14% of a typical barrier) in 24, and that much higher in 11. Only 10 of the lower ones were converged saddles that lead to the products, and those were at most 0.5 eV lower.", "As a test of the program alone, VASP made r²SCAN+rVV10 single points on the same structures for 1099 steps of smaller fragments without spin. Its barriers differed from our DFT code's by a mean 0.004 eV (0.6% of their mean size), and by at most 0.03."], "outcome": "The top is a saddle that was converged on DFT's forces, with a negative curvature along its mode. DFT relaxations from its two sides gave the structures before and after it. Those could stop at 0.05 eV/Å, so either may be a shelf and no true minimum.", "top_above_the_reactants_eV": {"rev-vdW-DF2": 0.04, "r²SCAN+rVV10": 0.06, "optB88-vdW": 0.05, "RPBE": 0.05, "range": "0.02 eV, of values near zero (0.02 eV without RPBE)"}, "reaction_energy_eV": {"rev-vdW-DF2": -0.08, "r²SCAN+rVV10": -0.05, "optB88-vdW": -0.05, "RPBE": -0.05, "range": "0.03 eV, of values near zero (0.03 eV without RPBE)", "signs": "agree"}, "rates": {"about": "By transition-state theory, at kT/h over the highest in free energy of the top and the two sides, with no tunnelling, diffusion or count of equivalent paths. Where two fragments meet, a constant is per site, and is to be multiplied by both coverages. The adsorbate's atoms vibrate harmonically on a rigid slab, with imaginary modes and those under 50 cm⁻¹ raised to that, which understates the entropy of what is loosely bound.", "°C": [200, 300, 400], "forward": "In every method its free energy only falls, so it's at the theory's ceiling of kT/h, about 1e13 per s.", "backward": {"rev-vdW-DF2_zero_point_change_to_the_top_eV": -0.04, "rev-vdW-DF2_prefactor_over_the_top_at_300_°C_per_s": "1.7e+13", "log10_rate_constant_per_s": {"rev-vdW-DF2": [12.0, 12.3, 12.5], "r²SCAN+rVV10": [12.4, 12.6, 12.7], "optB88-vdW": [12.3, 12.5, 12.7], "RPBE": [12.3, 12.5, 12.7], "range": [0.4, 0.3, 0.2], "range_without_RPBE": [0.4, 0.3, 0.2]}}}, "in_rev-vdW-DF2": {"apart": {"AlHCl*": "Al to 3 Ru; H to 1 Ru", "AlCl*": "Al to 3 Ru", "H*": "H to 3 Ru"}, "along_the_path": {"before": {"eV_against_the_top_on_the_structures_mesh": -0.04, "parting_Al1–H3_Å": 1.95, "bonded": "Al to 3 Ru; H to 1 Ru"}, "top": {"eV_against_the_top_on_the_structures_mesh": 0.0, "parting_Al1–H3_Å": 2.42, "bonded": "Al to 3 Ru; H to 1 Ru"}, "after": {"eV_against_the_top_on_the_structures_mesh": -0.13, "parting_Al1–H3_Å": 3.26, "bonded": "Al to 3 Ru; H to 3 Ru"}}, "at_the_top": {"bonds_to_the_slab_Å": {"Al1–Ru(s)": [2.47, 2.57, 2.58], "H3–Ru(s)": [1.67]}, "own_bonds_Å": {"Al1–Cl2": 2.1}, "bader_charge_e": 0.78, "bader_charges_e": {"Al1": 1.78, "Cl2": -0.8, "H3": -0.2}, "work_function_eV": {"clean": 5.3, "with_it": 5.61}, "d_band_centre_of_the_bonded_atoms_when_clean_eV": -1.46, "largest_move_of_a_slab_atom_Å": 0.09, "wavenumbers_cm-1": "431i 44 52 110 162 193 194 563 1731", "structure_Å": "Al1 0.00 0.00 1.98; Cl2 -0.01 -0.01 4.08; H3 -0.08 2.37 1.49; Ru(s) -1.41 -0.92 0.02; Ru(s) -0.01 1.53 0.05; Ru(s) 1.39 -0.92 0.02"}}, "run_times": ["a search for a fragment's poses with the learned potential PET-MAD (67 atoms): 96 s on 16 vCPUs (AMD EPYC).", "a search for a step's saddles with the learned potential PET-MAD (67 atoms): 418 s on 16 vCPUs (AMD EPYC).", "rev-vdW-DF2 search for a saddle and its ends in our DFT code, with the learned potential PET-MAD choosing the steps (67 atoms): 383 s on 16 vCPUs (AMD EPYC).", "rev-vdW-DF2 relaxation of a slab in our DFT code (64 atoms): 29 s on 16 vCPUs (AMD EPYC).", "rev-vdW-DF2 single point on a slab in our DFT code, with a search for lower electronic states, 3 runs (64 to 67 atoms): 16 to 310 s each on 16 vCPUs (AMD EPYC).", "r²SCAN+rVV10 single point on a slab in our DFT code, with a search for lower electronic states, 2 runs (64 to 67 atoms): 130 to 204 s each on 16 vCPUs (AMD EPYC, Intel Xeon).", "optB88-vdW single point on a slab in our DFT code, with a search for lower electronic states, 2 runs (64 to 67 atoms): 32 to 95 s each on 16 vCPUs (AMD EPYC, Intel Xeon).", "RPBE single point on a slab in our DFT code, with a search for lower electronic states, 2 runs (64 to 67 atoms): 24 to 36 s each on 16 vCPUs (AMD EPYC).", "searches for saddles and their ends with a learned potential, and not DFT (67 atoms): 12 s on one shared H100.", "rev-vdW-DF2 force constants of an adsorbate by finite differences in our DFT code (67 atoms): 604 s on 16 vCPUs (Intel Xeon)."]}